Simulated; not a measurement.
{"material": "amorphous Zr₀.₇P₀.₃O₁.₃₁N₀.₅₆ on monolayer WSe₂", "family": "amorphous insulators on monolayer channels", "design": {"channel": "WSe2", "host": "Zr", "guest": "P", "share": 0.3, "nitrogen": 0.3}, "what": "one periodic stack of amorphous Zr₀.₇P₀.₃O₁.₃₁N₀.₅₆ and monolayer WSe₂, with two interfaces", "formula": "W12Zr30H8N25O59P13Se24", "method": "A stack is periodic, with one perfect trigonal prismatic sheet of 12 formula units between the two faces of a film of the insulator. The film was melted and quenched alone by the learned potential PET-MAD, with every mass set to 25 u, and four hydrogens on each face, which extra anions balance (two H₂O in an oxide). Restraints kept it within 21 Å, the anions apart, and each hydrogen on an anion near its face. That potential, with D3's dispersion, laid the sheet on the film and set the stack's height. Then r²SCAN+rVV10 relaxed its atoms for up to about eight steps at Γ, and r²SCAN at one other k-point lined up the sheet and the film's middle by the potentials at their atoms. The insulator's edges are medians over 6 cells of the glass alone, which PET-MAD quenched and r²SCAN relaxed. They are from PBE0 with 1/ε∞ of exact exchange, in one snapshot of PET-MAD's zero-point and 300 K vibrations. The sheet is cut from the 2H crystal, as r²SCAN+rVV10 relaxes that. Its edges are the free sheet's in HSE06, each moved as spin–orbit coupling moves r²SCAN's. The code is our DFT code, but for the crystal, the spin–orbit shifts and the glass's ε∞, which are VASP's.", "check_against_measurements": {"summary": "This method failed its check, against 20 barriers for holes by photoemission on MoS₂ and WS₂ of one or more layers. A change of insulator was 1.31 eV off (root mean square), where 0.5 was allowed and predicting no change gives 1.28. The values were 1.0 eV off, and the worst, one each of TiO₂ and ZnO, 2.5 eV. Three changes of channel on silica were 0.95 eV off, against 0.57. Six conduction edges by internal photoemission were from 0.4 eV too low to 1.4 eV too high. These figures are from before hydrogen was tethered to the anions in the melt. The channel's gap, which the barrier for electrons subtracts, is unchecked, as are the density, the permittivity and the bonds.", "properties": {}}, "caveats": ["The barriers rest on the dipoles of the film's faces, which the potential and the assumed amount of hydrogen set, and the standard errors leave that out. The potential feels no long-range field, and nothing keeps a film unpolarised. So a stack's barriers are for the film's middle, between faces whose own can differ by 2 eV. An insulator that is grown on a sheet may meet it quite differently, and its screening of the sheet's gap isn't included.", "A stack has a gap if r²SCAN gives it over 0.3 eV at its one k-point. The others are averaged in, and the mean is unsound if they are the majority.", "By our own rule, a cell is partly crystallised if its cations' strongest Bragg peak is over half a perfect crystal's. Glassy ones have 0.15 to 0.4 of it, and some lie between.", "The hybrid's gaps of these glasses can miss those of real films by about 2 eV either way. Silica's is 9.9 eV against a measured 8.9 (Afanas'ev and Stesmans, 2000).", "The quick quench leaves defects in some films, such as molecules of water, or silicon with under four anions."], "this_stack": {"electron_barrier_ev": 1.58, "hole_barrier_ev": 1.137, "r2scan_gap_at_one_k_point_ev": 1.431}, "mean_of_all_stacks": {"electron_barrier_ev": 0.914, "hole_barrier_ev": 1.806, "percent_with_a_gap": 75.0}, "partly_crystallised": false, "strongest_bragg_peak_of_the_cations": 0.274, "closest_pair_across_without_hydrogen": {"atoms": "Se–O", "angstrom": 2.99}, "hydrogens_on_no_anion": 0, "oxygens_with_two_or_more_hydrogens": 0, "quench_ps": 15.0, "structure_from_learned_potential": {"lattice_angstrom": [[11.424, 0.0, 0.0], [-5.712, 9.894, 0.0], [0.0, 0.0, 25.142]], "sites_fractional": [["W", 0.1826, 0.6554, 0.0588], ["Se", 0.8493, 0.3232, 0.9922], ["Se", 0.8487, 0.322, 0.1251], ["W", 0.3513, 0.9891, 0.0579], ["Se", 0.0154, 0.6542, 0.9931], ["Se", 0.0161, 0.6559, 0.1256], ["W", 0.1825, 0.1574, 0.0585], ["Se", 0.8487, 0.823, 0.9934], ["Se", 0.8496, 0.8233, 0.1249], ["W", 0.3486, 0.4888, 0.0583], ["Se", 0.0156, 0.1561, 0.9923], ["Se", 0.016, 0.1561, 0.1249], ["W", 0.5155, 0.8231, 0.0579], ["Se", 0.1823, 0.4889, 0.9922], ["Se", 0.1824, 0.4889, 0.1248], ["W", 0.5161, 0.3231, 0.0586], ["Se", 0.183, 0.99, 0.9931], ["Se", 0.184, 0.9884, 0.1227], ["W", 0.6828, 0.656, 0.0586], ["Se", 0.3496, 0.3229, 0.9923], ["Se", 0.3488, 0.3225, 0.1249], ["W", 0.8491, 0.9901, 0.0587], ["Se", 0.516, 0.6555, 0.9919], ["Se", 0.5154, 0.6565, 0.1233], ["W", 0.6826, 0.1563, 0.0584], ["Se", 0.3484, 0.8214, 0.9918], ["Se", 0.3495, 0.8228, 0.1245], ["W", 0.849, 0.489, 0.0592], ["Se", 0.5168, 0.1571, 0.992], ["Se", 0.5157, 0.1558, 0.1246], ["W", 0.015, 0.8211, 0.0589], ["Se", 0.6835, 0.4896, 0.9928], ["Se", 0.6821, 0.4897, 0.1251], ["W", 0.0155, 0.3225, 0.0586], ["Se", 0.6829, 0.9898, 0.992], ["Se", 0.6815, 0.9892, 0.1245], ["O", 0.843, 0.3155, 0.7328], ["Zr", 0.255, 0.3717, 0.6916], ["O", 0.1134, 0.7363, 0.5062], ["Zr", 0.0085, 0.922, 0.299], ["N", 0.0658, 0.1318, 0.3065], ["O", 0.6558, 0.7013, 0.3492], ["Zr", 0.1088, 0.0396, 0.7241], ["N", 0.1581, 0.7003, 0.385], ["Zr", 0.0596, 0.7764, 0.4252], ["Zr", 0.3766, 0.571, 0.3092], ["N", 0.3162, 0.9672, 0.5455], ["O", 0.5631, 0.1684, 0.6101], ["Zr", 0.7588, 0.2632, 0.6562], ["O", 0.4667, 0.4052, 0.6748], ["P", 0.735, 0.0421, 0.5107], ["O", 0.4321, 0.2431, 0.3597], ["Zr", 0.4298, 0.6874, 0.7936], ["Zr", 0.4408, 0.2039, 0.6591], ["O", 0.4624, 0.8824, 0.7661], ["Zr", 0.5879, 0.7448, 0.4417], ["O", 0.452, 0.6627, 0.4951], ["O", 0.3028, 0.2719, 0.8557], ["O", 0.4599, 0.1512, 0.4421], ["Zr", 0.3799, 0.1845, 0.8095], ["Zr", 0.1121, 0.6631, 0.3084], ["O", 0.3441, 0.3903, 0.3002], ["Zr", 0.6194, 0.7725, 0.6554], ["O", 0.0991, 0.4045, 0.7151], ["O", 0.9139, 0.0019, 0.7316], ["O", 0.834, 0.4195, 0.5085], ["O", 0.0389, 0.7005, 0.6204], ["O", 0.1052, 0.1861, 0.5649], ["O", 0.669, 0.5276, 0.7348], ["O", 0.8101, 0.8292, 0.2686], ["N", 0.6964, 0.6368, 0.6433], ["Zr", 0.3713, 0.8141, 0.3893], ["N", 0.3522, 0.8752, 0.3165], ["O", 0.8494, 0.647, 0.5464], ["Zr", 0.7593, 0.8935, 0.7873], ["Zr", 0.3277, 0.5773, 0.56], ["O", 0.0366, 0.3455, 0.8142], ["O", 0.4447, 0.6666, 0.6241], ["N", 0.5482, 0.6817, 0.2597], ["Zr", 0.9788, 0.5483, 0.5532], ["N", 0.1541, 0.2251, 0.7542], ["N", 0.8202, 0.734, 0.819], ["Zr", 0.5849, 0.0921, 0.7792], ["N", 0.0266, 0.8195, 0.8863], ["O", 0.5938, 0.9169, 0.4012], ["N", 0.206, 0.5585, 0.2786], ["O", 0.3303, 0.5601, 0.8527], ["P", 0.6309, 0.5016, 0.6756], ["N", 0.6109, 0.5383, 0.8631], ["N", 0.2091, 0.1614, 0.6562], ["N", 0.4004, 0.0262, 0.8259], ["N", 0.3379, 0.1946, 0.575], ["O", 0.3617, 0.0781, 0.2625], ["P", 0.8028, 0.0375, 0.6211], ["P", 0.0652, 0.7451, 0.6789], ["Zr", 0.2689, 0.8666, 0.7763], ["O", 0.9403, 0.9762, 0.8385], ["O", 0.0858, 0.9667, 0.5867], ["O", 0.6815, 0.6392, 0.4448], ["Zr", 0.7193, 0.4974, 0.4894], ["Zr", 0.7638, 0.5917, 0.3722], ["P", 0.1757, 0.1205, 0.5934], ["O", 0.3403, 0.8449, 0.4658], ["O", 0.4101, 0.6588, 0.3827], ["O", 0.757, 0.0732, 0.7866], ["N", 0.2108, 0.0143, 0.343], ["P", 0.4025, 0.3223, 0.532], ["Zr", 0.2757, 0.1927, 0.2925], ["N", 0.8965, 0.5056, 0.826], ["O", 0.6573, 0.9798, 0.6453], ["O", 0.9018, 0.5377, 0.3188], ["O", 0.3172, 0.2746, 0.4805], ["N", 0.8232, 0.112, 0.5633], ["N", 0.0997, 0.9045, 0.7905], ["O", 0.6235, 0.1802, 0.3701], ["O", 0.8726, 0.0143, 0.3747], ["O", 0.9417, 0.7866, 0.3614], ["O", 0.7102, 0.5812, 0.2861], ["O", 0.2137, 0.8388, 0.6942], ["N", 0.6515, 0.4007, 0.4096], ["Zr", 0.7488, 0.104, 0.3899], ["O", 0.5832, 0.2892, 0.8043], ["Zr", 0.7219, 0.4997, 0.8075], ["O", 0.1176, 0.1942, 0.4031], ["N", 0.9006, 0.1701, 0.6571], ["O", 0.8082, 0.1454, 0.4646], ["O", 0.6092, 0.7658, 0.7357], ["P", 0.0051, 0.1507, 0.3603], ["Zr", 0.2547, 0.1304, 0.422], ["O", 0.9436, 0.2457, 0.359], ["Zr", 0.4914, 0.1274, 0.5339], ["P", 0.2693, 0.8271, 0.5206], ["N", 0.608, 0.7747, 0.8427], ["N", 0.5496, 0.3446, 0.5249], ["Zr", 0.0208, 0.3091, 0.5869], ["P", 0.6911, 0.7065, 0.8701], ["O", 0.5965, 0.0307, 0.5159], ["Zr", 0.95, 0.2041, 0.7429], ["N", 0.9095, 0.3999, 0.6122], ["O", 0.3289, 0.1127, 0.7329], ["O", 0.2166, 0.671, 0.7879], ["O", 0.2078, 0.419, 0.6218], ["P", 0.2736, 0.9499, 0.2977], ["Zr", 0.0247, 0.4963, 0.7686], ["P", 0.9774, 0.8627, 0.8319], ["O", 0.2934, 0.7355, 0.5582], ["O", 0.5655, 0.148, 0.7091], ["O", 0.9922, 0.8296, 0.6828], ["Zr", 0.8986, 0.7861, 0.6034], ["O", 0.1371, 0.965, 0.4549], ["O", 0.3564, 0.501, 0.7563], ["O", 0.7192, 0.905, 0.4955], ["N", 0.1297, 0.8349, 0.2701], ["O", 0.1137, 0.4747, 0.5377], ["N", 0.8146, 0.9043, 0.6165], ["O", 0.1399, 0.0633, 0.2319], ["O", 0.8876, 0.6095, 0.4349], ["P", 0.6832, 0.7009, 0.288], ["Zr", 0.2287, 0.3776, 0.8204], ["P", 0.548, 0.2499, 0.3952], ["O", 0.3997, 0.445, 0.5529], ["O", 0.9994, 0.6228, 0.7155], ["O", 0.6592, 0.3878, 0.6582], ["H", 0.1825, 0.0222, 0.2123], ["H", 0.8461, 0.5146, 0.2873], ["H", 0.5494, 0.6932, 0.2198], ["H", 0.1412, 0.4639, 0.2642], ["H", 0.5235, 0.4853, 0.8836], ["H", 0.961, 0.7895, 0.9171], ["H", 0.9206, 0.5017, 0.8647], ["H", 0.122, 0.8849, 0.8981]]}, "structure_after_r2scan": {"lattice_angstrom": [[11.424, 0.0, 0.0], [-5.712, 9.894, 0.0], [0.0, 0.0, 25.142]], "sites_fractional": [["W", 0.1901, 0.6107, 0.0641], ["Se", 0.8558, 0.2771, 0.9974], ["Se", 0.8566, 0.2769, 0.1305], ["W", 0.3584, 0.9437, 0.0643], ["Se", 0.023, 0.61, 0.9977], ["Se", 0.0231, 0.6103, 0.1307], ["W", 0.1889, 0.1111, 0.0644], ["Se", 0.8539, 0.7759, 0.9983], ["Se", 0.8561, 0.7774, 0.1307], ["W", 0.3562, 0.4436, 0.0642], ["Se", 0.023, 0.1102, 0.9971], ["Se", 0.0215, 0.1109, 0.1303], ["W", 0.5228, 0.7765, 0.0641], ["Se", 0.19, 0.444, 0.9975], ["Se", 0.189, 0.4432, 0.1305], ["W", 0.5227, 0.2764, 0.0646], ["Se", 0.1914, 0.9448, 0.9988], ["Se", 0.1903, 0.9427, 0.1296], ["W", 0.6886, 0.6094, 0.0645], ["Se", 0.3564, 0.2769, 0.998], ["Se", 0.3558, 0.277, 0.131], ["W", 0.8563, 0.9444, 0.0639], ["Se", 0.5226, 0.6098, 0.9977], ["Se", 0.5225, 0.6097, 0.1308], ["W", 0.6895, 0.1106, 0.0641], ["Se", 0.3568, 0.7769, 0.9975], ["Se", 0.3567, 0.7766, 0.131], ["W", 0.8564, 0.4437, 0.0642], ["Se", 0.5233, 0.1108, 0.9976], ["Se", 0.5235, 0.1101, 0.1311], ["W", 0.0222, 0.776, 0.0641], ["Se", 0.689, 0.4429, 0.998], ["Se", 0.6897, 0.4434, 0.1309], ["W", 0.0226, 0.2768, 0.0636], ["Se", 0.6892, 0.9437, 0.9976], ["Se", 0.6898, 0.9438, 0.1306], ["O", 0.8453, 0.3266, 0.7239], ["Zr", 0.2606, 0.3778, 0.6831], ["O", 0.1042, 0.7779, 0.5134], ["Zr", 0.0104, 0.9523, 0.2987], ["N", 0.0695, 0.1629, 0.3038], ["O", 0.6658, 0.7447, 0.3569], ["Zr", 0.1126, 0.0456, 0.7164], ["N", 0.161, 0.7414, 0.396], ["Zr", 0.0597, 0.8191, 0.4308], ["Zr", 0.3637, 0.5991, 0.3131], ["N", 0.321, 0.9648, 0.5734], ["O", 0.5653, 0.1767, 0.6007], ["Zr", 0.7581, 0.2694, 0.6453], ["O", 0.4645, 0.3982, 0.6732], ["P", 0.7326, 0.0545, 0.5073], ["O", 0.4402, 0.275, 0.3568], ["Zr", 0.4199, 0.6879, 0.7866], ["Zr", 0.4358, 0.1934, 0.6503], ["O", 0.4558, 0.8848, 0.7623], ["Zr", 0.5817, 0.7589, 0.4409], ["O", 0.4406, 0.6817, 0.4959], ["O", 0.2979, 0.2765, 0.8489], ["O", 0.4576, 0.1673, 0.4366], ["Zr", 0.3724, 0.1817, 0.8061], ["Zr", 0.1021, 0.6937, 0.3194], ["O", 0.3379, 0.4203, 0.3013], ["Zr", 0.6102, 0.7721, 0.6536], ["O", 0.105, 0.4165, 0.7095], ["O", 0.9135, 0.0085, 0.7314], ["O", 0.8593, 0.4476, 0.4989], ["O", 0.0278, 0.6983, 0.6218], ["O", 0.0965, 0.1841, 0.5575], ["O", 0.6685, 0.517, 0.7337], ["O", 0.8069, 0.8598, 0.2721], ["N", 0.6882, 0.6381, 0.645], ["Zr", 0.3741, 0.8533, 0.3991], ["N", 0.3595, 0.9146, 0.3274], ["O", 0.842, 0.6445, 0.5484], ["Zr", 0.7612, 0.9173, 0.7824], ["Zr", 0.3226, 0.5792, 0.5565], ["O", 0.035, 0.3454, 0.807], ["O", 0.4312, 0.6661, 0.624], ["N", 0.5432, 0.7223, 0.2686], ["Zr", 0.9967, 0.5648, 0.5486], ["N", 0.1543, 0.2323, 0.7443], ["N", 0.8216, 0.7158, 0.8225], ["Zr", 0.5737, 0.0921, 0.7727], ["N", 0.038, 0.8299, 0.8833], ["O", 0.5972, 0.9436, 0.4054], ["N", 0.1951, 0.5923, 0.2853], ["O", 0.3345, 0.5624, 0.8458], ["P", 0.6274, 0.498, 0.6738], ["N", 0.6106, 0.5268, 0.8633], ["N", 0.2144, 0.1601, 0.6468], ["N", 0.3857, 0.0198, 0.8226], ["N", 0.3256, 0.1913, 0.5587], ["O", 0.3658, 0.1039, 0.2649], ["P", 0.796, 0.0379, 0.6195], ["P", 0.0557, 0.7522, 0.6783], ["Zr", 0.2574, 0.8639, 0.7735], ["O", 0.921, 0.9609, 0.8377], ["O", 0.0748, 0.9655, 0.5797], ["O", 0.662, 0.6431, 0.4484], ["Zr", 0.7231, 0.5044, 0.4889], ["Zr", 0.7614, 0.6208, 0.376], ["P", 0.1706, 0.1196, 0.5841], ["O", 0.3421, 0.8955, 0.4806], ["O", 0.4056, 0.6917, 0.386], ["O", 0.7522, 0.0849, 0.7816], ["N", 0.2106, 0.0515, 0.3427], ["P", 0.4095, 0.3384, 0.5263], ["Zr", 0.2782, 0.2241, 0.2887], ["N", 0.8961, 0.4869, 0.8226], ["O", 0.656, 0.9835, 0.6481], ["O", 0.8942, 0.5626, 0.3255], ["O", 0.3398, 0.3256, 0.4721], ["N", 0.8073, 0.1173, 0.5636], ["N", 0.0896, 0.9074, 0.7858], ["O", 0.6272, 0.203, 0.3668], ["O", 0.8759, 0.0397, 0.3706], ["O", 0.9496, 0.8121, 0.3612], ["O", 0.6957, 0.6106, 0.2924], ["O", 0.2049, 0.8481, 0.692], ["N", 0.6587, 0.4216, 0.4088], ["Zr", 0.7507, 0.1268, 0.3887], ["O", 0.5794, 0.279, 0.8024], ["Zr", 0.7257, 0.4793, 0.8038], ["O", 0.115, 0.2205, 0.402], ["N", 0.9024, 0.1731, 0.6525], ["O", 0.8212, 0.1588, 0.4639], ["O", 0.6097, 0.7759, 0.7351], ["P", 0.0069, 0.1793, 0.3576], ["Zr", 0.2627, 0.1699, 0.4177], ["O", 0.9432, 0.2718, 0.3576], ["Zr", 0.4659, 0.1162, 0.5271], ["P", 0.2559, 0.8443, 0.5337], ["N", 0.6146, 0.7716, 0.8413], ["N", 0.5516, 0.3465, 0.5226], ["Zr", 0.0145, 0.3068, 0.5774], ["P", 0.6786, 0.6824, 0.8482], ["O", 0.5994, 0.0541, 0.5071], ["Zr", 0.9505, 0.2139, 0.7348], ["N", 0.912, 0.4069, 0.6044], ["O", 0.3212, 0.1119, 0.7308], ["O", 0.2181, 0.6697, 0.7812], ["O", 0.198, 0.4128, 0.6156], ["P", 0.2782, 0.9806, 0.3021], ["Zr", 0.0247, 0.4979, 0.7595], ["P", 0.9754, 0.8619, 0.83], ["O", 0.2447, 0.7123, 0.557], ["O", 0.5551, 0.1475, 0.7026], ["O", 0.9841, 0.8384, 0.6798], ["Zr", 0.8908, 0.7882, 0.6008], ["O", 0.1655, 0.0119, 0.4592], ["O", 0.3581, 0.5105, 0.7479], ["O", 0.7137, 0.9149, 0.4952], ["N", 0.1355, 0.8624, 0.2755], ["O", 0.112, 0.4676, 0.5295], ["N", 0.8006, 0.9018, 0.6116], ["O", 0.1409, 0.0797, 0.2312], ["O", 0.8848, 0.651, 0.4392], ["P", 0.6797, 0.7372, 0.2946], ["Zr", 0.2257, 0.3803, 0.8114], ["P", 0.5525, 0.2733, 0.3918], ["O", 0.4103, 0.4564, 0.5553], ["O", 0.9925, 0.6391, 0.7195], ["O", 0.6606, 0.3908, 0.6524], ["H", 0.1826, 0.0325, 0.2152], ["H", 0.8382, 0.5114, 0.2959], ["H", 0.5562, 0.7723, 0.2339], ["H", 0.1316, 0.5022, 0.2669], ["H", 0.5116, 0.4787, 0.8746], ["H", 0.984, 0.7996, 0.9174], ["H", 0.9266, 0.4751, 0.8594], ["H", 0.1362, 0.8977, 0.8907]]}, "definitions": "The barrier for holes is the channel's valence edge less the insulator's, and that for electrons is the insulator's conduction edge less the channel's. By our own rule, the glass's valence edge passes over one filled level for every 20 anions, which in oxides usually puts it 0.2 to 0.7 eV under the highest, and with nitrogen can put it further. Its conduction edge passes over up to as many empty levels that are spread over fewer than ten atoms.", "run_times": ["r²SCAN and HSE06 on the channel in our DFT code, 2 runs (3 to 12 atoms): 24 to 45 s each on 16 vCPUs (AMD EPYC, Intel Xeon).", "melt, quench and vibrations of the glass with PET-MAD, 6 runs (106 atoms): 2,125 to 3,042 s each on 4 vCPUs (AMD EPYC).", "r²SCAN relaxation of the glass in our DFT code, 6 runs (106 atoms): 198 to 1,381 s each on 16 vCPUs (AMD EPYC, Intel Xeon).", "levels of the glass in our DFT code, once with HSE06 and twice with dielectric-dependent PBE0, 6 runs (106 atoms): 187 to 373 s each on 16 vCPUs (AMD EPYC).", "melt and quench of the film with PET-MAD, 16 runs (135 atoms): 894 to 3,313 s each on 4 vCPUs (AMD EPYC, Intel Xeon).", "relaxation of the sheet on the film with PET-MAD and D3, 16 runs (171 atoms): 545 to 846 s each on 4 vCPUs (AMD EPYC).", "r²SCAN+rVV10 relaxation of the stack in our DFT code, 16 runs (171 atoms): 83 to 213 s each on 16 vCPUs (AMD EPYC, Intel Xeon)."]}